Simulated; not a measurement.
{"formula": "Ba2HoCu3O6", "space_group": "P4/mmm", "property": "effective masses", "method": {"name": "r²SCAN without spin–orbit coupling or phonons, as the bare bands' conductivity masses, averaged over each edge's carriers at 300 K", "program": "Our DFT code and BoltzTraP2 26.3.1", "known_error": "We have no test on magnets or on bands as narrow as its holes', whose masses depend strongly on the functional, and whose real carriers often hop as small polarons."}, "notes": ["A carrier's mass is the harmonic mean over directions.", "The distance to the next band is the least at one k-point, among the states within 0.1 eV of the edge.", "Real 4f levels, which are left out, can lie within the gap, and then take the place of a band edge.", "The moments are held in their order, which a real crystal may have lost at 300 K. Another order, even of nearly the same energy, can halve or double a heavy mass.", "Values are capped at 50 mₑ. A heavier mass is only rough, and the interpolation's noise can make it far too light.", "The remaining notes are on the crystal's structure and ground state.", "Ho is calculated as trivalent, with its 4f electrons held in the core, so their moment and levels are left out. Its PAW file is pslibrary's, regenerated with an added f projector that was set by agreement with VASP.", "r²SCAN can choose the wrong magnetic order, or give one to a crystal that really has none."], "caution": "Some of these results are doubtful; see the notes after them.", "structure": {"cell": {"a": 3.838, "c": 11.886}, "sites": [["Ba", "2g", 0, 0, 0.3056], ["Ho", "1a", 0, 0, 0], ["Cu", "1d", 0.5, 0.5, 0.5], ["Cu", "2h", 0.5, 0.5, 0.1334], ["O", "2h", 0.5, 0.5, 0.3488], ["O", "4i", 0, 0.5, 0.1191]], "relaxed_in": "r²SCAN", "starting_structure": "a calculated one from the Materials Project"}, "values": {"electron_mass_mₑ": 0.99, "electron_masses_by_direction_mₑ": {"in the ab plane": 0.67, "along c": 25}, "electron_density_of_states_mass_mₑ": 2.3, "effective_density_of_conduction_states_at_300_K_per_cm3": 8.9e+19, "distance_to_the_next_conduction_band_of_its_spin_eV": 0.0, "hole_mass_mₑ": 3.1, "hole_masses_by_direction_mₑ": {"in the ab plane": 2.1, "along c": "over 50"}, "hole_density_of_states_mass_mₑ": 9.2, "effective_density_of_valence_states_at_300_K_per_cm3": 7e+20, "distance_to_the_next_valence_band_of_its_spin_eV": 0.0}, "ground_state": {"method": "r²SCAN", "program": "our DFT code", "energy_above_hull_meV_per_atom": 0, "magnetic_order_without_4f_moments": "antiferromagnetic"}, "notes_on_the_results": {"notes": ["Two bands of one spin meet at the conduction bottom.", "Holes: 2.10 mₑ in the ab plane and 2000 along c, with a harmonic mean of 3.14. Their density-of-states mass, with all bands and valleys, is 9.23 mₑ. Two bands of one spin meet at the edge.", "The gap of these bands, 0.17 eV, is well under HSE06's, 2.39, but HSE06 can overstate the gaps of such compounds, so either may be the nearer.", "The magnetic cell is twice as large as the crystal's primitive cell. That folds the bands, so the next band can be the same one, brought from another wavevector.", "The remaining notes are on the crystal's structure and ground state.", "Without a U, the gap in r²SCAN of a compound with moments on an open d shell can be several times too narrow."]}, "run_times": {"this_property": ["Our DFT code, r²SCAN single point with band energies, 7 runs (24 atoms, 100 k-points, spin-polarised): from 16 s (bands at 2 k-points) to 89 s (bands at 320 k-points) on 16 vCPUs (AMD EPYC), summing to 6.1 min.", "BoltzTraP2, band interpolation and Boltzmann transport (24 atoms, 16 bands, 474 irreducible k-points): 15 s on 4 vCPUs (AMD EPYC).", "Together these used 99 vCPU-minutes."]}}